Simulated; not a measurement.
{"formula": "KTl3U2S6", "space_group": "C2/m", "property": "effective masses", "method": {"name": "r²SCAN+rVV10 without spin–orbit coupling or phonons, as the bare bands' conductivity masses, averaged over each edge's carriers at 300 K", "program": "The DFT code and BoltzTraP2 26.3.1"}, "notes": ["A carrier's mass is the harmonic mean over directions.", "The distance to the next band is the least at one k-point, among the states within 0.1 eV of the edge.", "The moments are held in their order, which a real crystal may have lost at 300 K. Another order, even of nearly the same energy, can halve or double a heavy mass.", "Values are capped at 50 mₑ. A heavier mass is only rough, and the interpolation's noise can make it far too light.", "In reality an actinide's 5f bands are much changed by spin–orbit coupling and by correlation, which are left out, so the figures for any edge that is made of them are only a rough guide.", "The remaining notes are on the crystal's structure and ground state.", "A partly filled 5f shell has several states in r²SCAN, and a calculation can end in one that is up to 0.1 eV per atom above the lowest, with another gap and another ranking of the magnetic orders.", "The ground state's moments on uranium are the spins alone, without the orbital moments that spin–orbit coupling brings. The real moments on uranium, and their order, may be quite different, or they may vanish.", "r²SCAN puts the filled 5f levels of uranium too high and the empty ones too low, so the real gap may be much wider than r²SCAN's.", "With spin–orbit coupling a gap in r²SCAN+rVV10 is usually too narrow, so it needn't be nearer the real one than the gap without.", "r²SCAN+rVV10 can choose the wrong magnetic order, or give one to a crystal that really has none."], "caution": "Some of these results are doubtful; see the notes after them.", "structure": {"cell": {"a": 18.968, "b": 4.144, "c": 8.751, "beta": 105.03}, "sites": [["K", "2a", 0, 0, 0], ["Tl", "2c", 0, 0, 0.5], ["Tl", "4i", 0.3444, 0, 0.1717], ["U", "4i", 0.3282, 0, 0.6711], ["S", "4i", 0.1798, 0, 0.1283], ["S", "4i", 0.1786, 0, 0.5515], ["S", "4i", 0.466, 0, 0.7333]], "relaxed_in": "r²SCAN+rVV10", "starting_structure": "a calculated one from the Alexandria database"}, "values": {"electron_mass_mₑ": 30, "electron_masses_by_direction_mₑ": {"along b": 16, "along c": 31, "normal to the bc plane": "over 50"}, "electron_density_of_states_mass_mₑ": 8.7, "effective_density_of_conduction_states_at_300_K_per_cm3": 6.4e+20, "distance_to_the_next_conduction_band_of_its_spin_eV": 0.04, "hole_mass_mₑ": 2.8, "hole_masses_by_direction_mₑ": {"along b": 0.96, "along c": 38, "normal to the bc plane": "over 50"}, "hole_density_of_states_mass_mₑ": 3.6, "effective_density_of_valence_states_at_300_K_per_cm3": 1.7e+20, "distance_to_the_next_valence_band_of_its_spin_eV": 0.26}, "ground_state": {"method": "r²SCAN+rVV10", "program": "dft", "energy_above_hull_meV_per_atom": 40, "magnetic_order": "antiferromagnetic", "kind_of_order_is_decided_in_this_method": false}, "notes_on_the_results": {"notes": ["Spin–orbit coupling, which is left out, takes much of r²SCAN+rVV10's gap, so the real masses may be far from these, and even several times lighter.", "Electrons: 15.7 mₑ along b, 31.2 along c and 210 normal to the bc plane, with a harmonic mean of 29.9. Their density-of-states mass, with all bands and valleys, is 8.67 mₑ. At the edge's own wavevector, the next band of its spin lies 0.44 eV higher. Among the states within 0.1 eV of the edge, that vertical distance falls to about 0.04 eV.", "Holes: 0.96 mₑ along b, 38.1 along c and over 100000 normal to the bc plane, with a harmonic mean of 2.80. Their density-of-states mass, with all bands and valleys, is 3.58 mₑ. At the edge's own wavevector, the next band of its spin lies 0.31 eV lower. Among the states within 0.1 eV of the edge, that vertical distance falls to about 0.26 eV.", "The gap of these bands, 0.33 eV, is well under HSE06's, 1.94, so their edges may be other states than the real ones, or have other shapes.", "The magnetic cell is twice as large as the crystal's primitive cell. That folds the bands, so the next band can be the same one, brought from another wavevector.", "The remaining notes are on the crystal's structure and ground state.", "The magnetic order is undecided, since the lowest states are too close to rank with confidence.", "In rougher runs, whose k-points may differ, another magnetic order lies only 1.9 meV per U above the one that is given, and has a gap in r²SCAN+rVV10 that is about 0.3 eV wider."], "on_the_method": {"known_error": "We have no test on magnets or on bands as narrow as its electrons', whose masses depend strongly on the functional, and whose real carriers often hop as small polarons."}}, "run_times": {"this_property": ["r²SCAN+rVV10 single point with band energies, 6 runs (24 atoms, 72 k-points, spin-polarised): from 61 s (bands at 1 k-point) to 4.3 min (bands at 320 k-points) on 16 vCPUs (Intel Xeon), summing to 16 min.", "BoltzTraP2, band interpolation and Boltzmann transport (24 atoms, 14 bands, 162 irreducible k-points): 4 s on 4 vCPUs (AMD EPYC).", "Together these used 4.2 vCPU-hours."]}}